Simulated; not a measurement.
{"formula": "CsSi", "space_group": "I4_1/acd", "property": "refractive index and optical absorption", "method": {"name": "r²SCAN by independent particles, moved to HSE06's gap, without excitons, local fields, phonons or spin–orbit coupling", "program": "dft", "known_error": "In our tests on 54 crystals with direct gaps over 1.2 eV, it missed the refractive index measured below the gap by 3% on average, while Abbe numbers were about a quarter too high, and absorption near the edge was often only half the measured."}, "notes": ["The onsets share the error of HSE06's gap. In our tests on 150 semiconductors to which it gave 1 to 4 eV, HSE06 missed the measured gap by 0.3 eV on average, and was up to about 1 eV too narrow in ionic ones.", "The remaining notes are on the crystal's structure and ground state.", "A real form can lie above another if it is made at high pressure or temperature. DFT can also misrank two forms, as r²SCAN puts rutile above anatase, and hcp Co above bcc.", "The gap in r²SCAN is typically 20 to 30% too narrow, by our tests."], "caution": "Some of these results are doubtful; see the notes after them.", "values": {"refractive_index_at_long_wavelengths": 2.64, "electronic_permittivity": 6.99, "refractive_index_at_589_nm": 3.31, "refractive_index_at_589_nm_by_polarisation": {"across c": 3.39, "along c": 3.15}, "birefringence_at_long_wavelengths": 0.035, "birefringence_at_589_nm": 0.235, "abbe_number": null, "onset_of_direct_absorption_at_1_per_μm_eV": 1.86, "onset_above_band_gap_eV": 0.1, "onset_of_direct_absorption_at_10_per_μm_eV": 2.26, "direct_absorption_at_589_nm_per_μm": 6.8, "efficiency_of_an_ideal_solar_cell_0.5_μm_thick_by_direct_absorption_percent": 24.6}, "structure": {"origin_choice": 2, "cell": {"a": 11.415, "c": 18.572}, "sites": [["Cs", "16e", 0.141, 0, 0.25], ["Cs", "16f", 0.1203, 0.3703, 0.125], ["Si", "32g", 0.0564, 0.1601, 0.4207]], "relaxed_in": "r²SCAN", "starting_structure": "a calculated one from the Materials Project"}, "ground_state": {"method": "r²SCAN", "program": "dft", "energy_above_hull_meV_per_atom": 13, "magnetic_order": "none"}, "notes_on_the_results": {"notes": ["Every transition is moved up by 0.30 eV, which makes the least direct gap 1.77 eV, as in HSE06. The band gap in HSE06 is 1.75 eV, and without phonons nothing is absorbed between the two.", "The transition across r²SCAN's least direct gap, at Γ, is weak: its Kane energy 2|p|²/m is 0.62 eV, as a mean over polarisations (0.00 across c and 1.8 along c). The first transition at that point whose mean Kane energy is 1 eV or more lies 0.49 eV higher.", "Some polarisation reaches 1 per μm at 1.79 eV, and at 1.93 eV all of them do, a spread of 0.14 eV. By axis, it is first reached at 1.93 eV across c and 1.79 eV along c.", "Up to 9 eV, the mean ε₂, smoothed by 0.1 eV, has peaks of 11 at 3.2 eV and 11 at 3.8 eV.", "Light of 589 nm lies above the direct gap, so the index there is the real part of a complex one, which we haven't tested and which can change fast with the wavelength. The mean index rises by 0.3205 from 656 to 486 nm, for an Abbe number of 7.2, which doesn't count, since the crystal absorbs at or near those wavelengths.", "Sunlight (AM1.5G) offers 21.0 mA/cm² above the band gap of 1.75 eV, of which a film 500 nm thick on a mirror, with no reflection at its front, absorbs 18.5. With only the radiative loss of a perfect absorber with that gap, a film's efficiency would be 24.6%.", "The remaining notes are on the crystal's structure and ground state.", "The crystal lies 13 meV per atom above another structure of this formula, a measured one (COD 8102923) in space group P-43n."]}, "run_times": {"this_property": ["HSE06 single point with band energies (32 atoms, 9 k-points, bands at 6 k-points): 35 s on 32 vCPUs (AMD EPYC).", "r²SCAN single point with independent-particle optics (32 atoms, 16 k-points, 306 bands, k·p interpolation between the k-points): 3.2 min on 4 vCPUs (AMD EPYC).", "r²SCAN single point with independent-particle optics (32 atoms, 16 k-points, 1 k-point for the optics, 55 empty bands): 47 s on 4 vCPUs (AMD EPYC).", "Together these used 35 vCPU-minutes."]}}